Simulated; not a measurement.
{"series": "The ions of Ru(O)X, in the gas", "what_changes": "the ligand X", "about": "These values are gathered from the members' own records, and the series may have further members that aren't given here. A pair of members is compared in the methods that have both. The methods disagree on it if two put it in opposite orders, each by more than any stated margin, and it's otherwise too close to tell if one is within that margin. Signs are counted likewise. A percentage is null where the mean size is within the margin. Agreement between methods doesn't show that they're right.", "quantities": [{"quantity": "the vertical ionisation energy, in eV", "methods_and_checks": ["Single points in PySCF, in a triple-zeta basis with diffuse functions (quadruple zeta for CCSD(T)), on ωB97X-D3(BJ) structures, with a shared spin–orbit shift and, unless the value is vertical, zero-point energy. A member may never have been made. The check that follows covers only the members that are marked as within it. On 24 measured vertical ionisation energies of transition metals' compounds (d⁰ and d¹⁰ halides and oxides, metallocenes and two carbonyls), ωB97M-V is off by a mean of 0.22 eV (2.3%), which passes the limit of 5% that was set beforehand, as do its trends."], "members": [{"member": "Ru(O)H (X = H)", "ωB97M-V": 9.06, "PBE0-D3(BJ)": 9.2, "r²SCAN-D4": 9.24, "B2GP-PLYP-D3(BJ)": 9.14, "CCSD(T)": 8.99}, {"member": "RuOF (X = F)", "note": "The methods disagree on the spin of RuOF: the quartet is lower in r²SCAN-D4, by up to 0.03 eV. The relaxed RuOF is taken as the doublet in every method. In the reference determinant of B2GP-PLYP-D3(BJ), RuOF is a mixture of spins (⟨S²⟩ is 0.97, against 0.75 for a pure doublet), which makes B2GP-PLYP-D3(BJ) less sure.", "ωB97M-V": 9.25, "PBE0-D3(BJ)": 9.29, "r²SCAN-D4": 9.25, "B2GP-PLYP-D3(BJ)": 8.88, "CCSD(T)": 9.12}, {"member": "RuOCl (X = Cl)", "note": "The methods disagree on the spin of RuOCl: the doublet is lower in ωB97M-V, by up to 0.06 eV. The relaxed RuOCl is taken as the quartet in every method. The run of RuOCl⁺ at the neutral's structure with spin–orbit coupling didn't converge in its own spin, so its values lack that shift.", "ωB97M-V": 9.65, "PBE0-D3(BJ)": 9.64, "r²SCAN-D4": 9.52, "B2GP-PLYP-D3(BJ)": 9.33, "CCSD(T)": 9.5}, {"member": "RuOBr (X = Br)", "note": "The methods disagree on the spin of RuOBr: the doublet is lower in ωB97M-V, by up to 0.02 eV. The relaxed RuOBr is taken as the quartet in every method. In r²SCAN-D4, RuOBr⁺ at the neutral's structure slid away from the electronic state that it started in. Its own record has more doubts.", "ωB97M-V": 9.54, "PBE0-D3(BJ)": 9.48, "r²SCAN-D4": 9.26, "B2GP-PLYP-D3(BJ)": 9.18, "CCSD(T)": 9.34}, {"member": "RuOI (X = I)", "note": "In ωB97M-V, RuOI⁺ at the neutral's structure is a mixture of spins (⟨S²⟩ is 2.77, against 2.00 for a pure triplet), and no energy is corrected for that. The run of RuOI⁺ at the neutral's structure with spin–orbit coupling didn't converge in its own spin, so its values lack that shift. Its own record has more doubts.", "ωB97M-V": 9.24, "PBE0-D3(BJ)": 9.11, "r²SCAN-D4": 8.9, "B2GP-PLYP-D3(BJ)": 9.21, "CCSD(T)": 9.13}, {"member": "RuO(OH) (X = OH, hydroxo)", "note": "The methods disagree on the spin of RuO(OH): the quartet is lower in r²SCAN-D4, by up to 0.03 eV. The relaxed RuO(OH) is taken as the doublet in every method.", "ωB97M-V": 8.5, "PBE0-D3(BJ)": 8.51, "r²SCAN-D4": 8.47, "B2GP-PLYP-D3(BJ)": 8.16, "CCSD(T)": 8.37}], "agreement": {"margin": 0.05, "all methods": {"on_each_member's_sign": {"agree": 6, "disagree": 0}, "on_each_pair's_order": {"agree": 9, "disagree": 3, "too_close_to_tell": 3}}, "PBE0-D3(BJ) against ωB97M-V": {"on_each_member's_sign": {"agree": 6, "disagree": 0}, "on_each_pair's_order": {"agree": 13, "disagree": 1, "too_close_to_tell": 1}, "mean_difference": -0.00167, "mean_absolute_difference_as_percent_of_the_mean_size": 0.7, "mean_absolute_difference_in_changes_between_members_as_percent_of_their_mean_size": 23.2}, "r²SCAN-D4 against ωB97M-V": {"on_each_member's_sign": {"agree": 6, "disagree": 0}, "on_each_pair's_order": {"agree": 10, "disagree": 1, "too_close_to_tell": 4}, "mean_difference": -0.1, "mean_absolute_difference_as_percent_of_the_mean_size": 1.7, "mean_absolute_difference_in_changes_between_members_as_percent_of_their_mean_size": 49.2}, "B2GP-PLYP-D3(BJ) against ωB97M-V": {"on_each_member's_sign": {"agree": 6, "disagree": 0}, "on_each_pair's_order": {"agree": 11, "disagree": 1, "too_close_to_tell": 3}, "mean_difference": -0.223, "mean_absolute_difference_as_percent_of_the_mean_size": 2.7, "mean_absolute_difference_in_changes_between_members_as_percent_of_their_mean_size": 45.3}, "CCSD(T) against ωB97M-V": {"on_each_member's_sign": {"agree": 6, "disagree": 0}, "on_each_pair's_order": {"agree": 14, "disagree": 0, "too_close_to_tell": 1}, "mean_difference": -0.132, "mean_absolute_difference_as_percent_of_the_mean_size": 1.4, "mean_absolute_difference_in_changes_between_members_as_percent_of_their_mean_size": 10.7}}}, {"quantity": "the adiabatic ionisation energy, in eV", "methods_and_checks": ["Single points in PySCF, in a triple-zeta basis with diffuse functions (quadruple zeta for CCSD(T)), on ωB97X-D3(BJ) structures, with a shared spin–orbit shift and, unless the value is vertical, zero-point energy. A member may never have been made. Each ion has the lowest form that any start reached. Other isomers weren't searched for, and may lie lower. The check that follows covers only the members that are marked as within it. On 23 measured adiabatic ionisation energies of transition metals' compounds (small oxides, carbonyls, Cp compounds and three monofluorides), ωB97M-V is off by a mean of 0.22 eV (2.9%), which passes the limit of 5% that was set beforehand, as do its trends."], "members": [{"member": "Ru(O)H (X = H)", "note": "The singlet of Ru(O)H⁺ lies too close to its triplet to be sure of its spin.", "ωB97M-V": 9.02, "PBE0-D3(BJ)": 9.17, "r²SCAN-D4": 9.26, "B2GP-PLYP-D3(BJ)": 9.01, "CCSD(T)": 9.02}, {"member": "RuOF (X = F)", "note": "The methods disagree on the spin of RuOF: the quartet is lower in r²SCAN-D4, by up to 0.03 eV. The relaxed RuOF is taken as the doublet in every method. In the reference determinant of B2GP-PLYP-D3(BJ), RuOF is a mixture of spins (⟨S²⟩ is 0.97, against 0.75 for a pure doublet), which makes B2GP-PLYP-D3(BJ) less sure.", "ωB97M-V": 9.12, "PBE0-D3(BJ)": 9.16, "r²SCAN-D4": 9.21, "B2GP-PLYP-D3(BJ)": 8.93, "CCSD(T)": 9.13}, {"member": "RuOCl (X = Cl)", "note": "The methods disagree on the spin of RuOCl: the doublet is lower in ωB97M-V, by up to 0.06 eV. The relaxed RuOCl is taken as the quartet in every method.", "ωB97M-V": 9.03, "PBE0-D3(BJ)": 9.22, "r²SCAN-D4": 9.34, "B2GP-PLYP-D3(BJ)": 8.8, "CCSD(T)": 8.93}, {"member": "RuOBr (X = Br)", "note": "The methods disagree on the spin of RuOBr: the doublet is lower in ωB97M-V, by up to 0.02 eV. The relaxed RuOBr is taken as the quartet in every method. The methods disagree on the spin of RuOBr⁺: the quintet is lower in r²SCAN-D4, by up to 0.07 eV. The relaxed RuOBr⁺ is taken as the singlet in every method.", "ωB97M-V": 8.99, "PBE0-D3(BJ)": 9.14, "r²SCAN-D4": 9.24, "B2GP-PLYP-D3(BJ)": 8.69, "CCSD(T)": 8.85}, {"member": "RuOI (X = I)", "note": "The methods disagree on the spin of RuOI⁺: the quintet is lower in r²SCAN-D4, by up to 0.09 eV. The relaxed RuOI⁺ is taken as the singlet in every method. The doublet of RuOI lies too close to its quartet to be sure of its spin. Its own record has more doubts.", "ωB97M-V": 8.93, "PBE0-D3(BJ)": 8.96, "r²SCAN-D4": 8.9, "B2GP-PLYP-D3(BJ)": 8.78, "CCSD(T)": 8.76}, {"member": "RuO(OH) (X = OH, hydroxo)", "note": "The methods disagree on the spin of RuO(OH): the quartet is lower in r²SCAN-D4, by up to 0.03 eV. The relaxed RuO(OH) is taken as the doublet in every method.", "ωB97M-V": 8.38, "PBE0-D3(BJ)": 8.41, "r²SCAN-D4": 8.45, "B2GP-PLYP-D3(BJ)": 8.2, "CCSD(T)": 8.37}], "agreement": {"margin": 0.05, "all methods": {"on_each_member's_sign": {"agree": 6, "disagree": 0}, "on_each_pair's_order": {"agree": 7, "disagree": 4, "too_close_to_tell": 4}}, "PBE0-D3(BJ) against ωB97M-V": {"on_each_member's_sign": {"agree": 6, "disagree": 0}, "on_each_pair's_order": {"agree": 9, "disagree": 1, "too_close_to_tell": 5}, "mean_difference": 0.0983, "mean_absolute_difference_as_percent_of_the_mean_size": 1.1, "mean_absolute_difference_in_changes_between_members_as_percent_of_their_mean_size": 31.5}, "r²SCAN-D4 against ωB97M-V": {"on_each_member's_sign": {"agree": 6, "disagree": 0}, "on_each_pair's_order": {"agree": 9, "disagree": 1, "too_close_to_tell": 5}, "mean_difference": 0.155, "mean_absolute_difference_as_percent_of_the_mean_size": 1.9, "mean_absolute_difference_in_changes_between_members_as_percent_of_their_mean_size": 59.3}, "B2GP-PLYP-D3(BJ) against ωB97M-V": {"on_each_member's_sign": {"agree": 6, "disagree": 0}, "on_each_pair's_order": {"agree": 9, "disagree": 2, "too_close_to_tell": 4}, "mean_difference": -0.177, "mean_absolute_difference_as_percent_of_the_mean_size": 2.0, "mean_absolute_difference_in_changes_between_members_as_percent_of_their_mean_size": 42.2}, "CCSD(T) against ωB97M-V": {"on_each_member's_sign": {"agree": 6, "disagree": 0}, "on_each_pair's_order": {"agree": 12, "disagree": 0, "too_close_to_tell": 3}, "mean_difference": -0.0683, "mean_absolute_difference_as_percent_of_the_mean_size": 0.8, "mean_absolute_difference_in_changes_between_members_as_percent_of_their_mean_size": 35.0}}}, {"quantity": "the adiabatic electron affinity, in eV", "methods_and_checks": ["Single points in PySCF, in a triple-zeta basis with diffuse functions (quadruple zeta for CCSD(T)), on ωB97X-D3(BJ) structures, with a shared spin–orbit shift and, unless the value is vertical, zero-point energy. A member may never have been made. Each ion has the lowest form that any start reached. Other isomers weren't searched for, and may lie lower. The check that follows covers only the members that are marked as within it. On 36 measured adiabatic electron affinities of transition metals' compounds (mostly oxides and carbonyls, with only two halides), ωB97M-V is off by a mean of 0.20 eV (9.8%), which passes the limit of 12% that was set beforehand, as do its trends."], "members": [{"member": "Ru(O)H (X = H)", "note": "The quintet of Ru(O)H⁻ lies too close to its triplet to be sure of its spin. In the reference determinant of B2GP-PLYP-D3(BJ), Ru(O)H⁻ is a mixture of spins (⟨S²⟩ is 2.27, against 2.00 for a pure triplet), which makes B2GP-PLYP-D3(BJ) less sure.", "ωB97M-V": 1.38, "PBE0-D3(BJ)": 1.27, "r²SCAN-D4": 1.32, "B2GP-PLYP-D3(BJ)": 1.17, "CCSD(T)": 1.45}, {"member": "RuOF (X = F)", "note": "The methods disagree on the spin of RuOF⁻: in CCSD(T) the singlet, at the neutral's structure, is 0.15 eV below the relaxed quintet that is given, in electronic energy. The methods disagree on the spin of RuOF: the quartet is lower in r²SCAN-D4, by up to 0.03 eV. The relaxed RuOF is taken as the doublet in every method. The methods disagree on the spin of RuOF⁻: the singlet is lower in ωB97M-V, by up to 0.02 eV. The relaxed RuOF⁻ is taken as the quintet in every method. Its own record has more doubts.", "ωB97M-V": 1.93, "PBE0-D3(BJ)": 2.14, "r²SCAN-D4": 2.15, "B2GP-PLYP-D3(BJ)": 1.88, "CCSD(T)": 1.89}, {"member": "RuOCl (X = Cl)", "note": "The methods disagree on the spin of RuOCl: the doublet is lower in ωB97M-V, by up to 0.06 eV. The relaxed RuOCl is taken as the quartet in every method.", "ωB97M-V": 2.51, "PBE0-D3(BJ)": 2.44, "r²SCAN-D4": 2.34, "B2GP-PLYP-D3(BJ)": 2.37, "CCSD(T)": 2.49}, {"member": "RuOBr (X = Br)", "note": "The methods disagree on the spin of RuOBr: the doublet is lower in ωB97M-V, by up to 0.02 eV. The relaxed RuOBr is taken as the quartet in every method.", "ωB97M-V": 2.58, "PBE0-D3(BJ)": 2.49, "r²SCAN-D4": 2.39, "B2GP-PLYP-D3(BJ)": 2.42, "CCSD(T)": 2.55}, {"member": "RuOI (X = I)", "note": "The doublet of RuOI lies too close to its quartet to be sure of its spin.", "ωB97M-V": 2.66, "PBE0-D3(BJ)": 2.55, "r²SCAN-D4": 2.44, "B2GP-PLYP-D3(BJ)": 2.45, "CCSD(T)": 2.59}, {"member": "RuO(OH) (X = OH, hydroxo)", "note": "The methods disagree on the spin of RuO(OH): the quartet is lower in r²SCAN-D4, by up to 0.03 eV. The relaxed RuO(OH) is taken as the doublet in every method. The methods disagree on the spin of RuO(OH)⁻: the quintet is lower in PBE0-D3(BJ), by up to 0.03 eV. The relaxed RuO(OH)⁻ is taken as the singlet in every method. Its own record has more doubts.", "ωB97M-V": 1.55, "PBE0-D3(BJ)": 1.5, "r²SCAN-D4": 1.57, "B2GP-PLYP-D3(BJ)": 1.63, "CCSD(T)": 1.77}], "agreement": {"margin": 0.05, "all methods": {"on_each_member's_sign": {"agree": 6, "disagree": 0}, "on_each_pair's_order": {"agree": 13, "disagree": 0, "too_close_to_tell": 2}}, "PBE0-D3(BJ) against ωB97M-V": {"on_each_member's_sign": {"agree": 6, "disagree": 0}, "on_each_pair's_order": {"agree": 14, "disagree": 0, "too_close_to_tell": 1}, "mean_difference": -0.0367, "mean_absolute_difference_as_percent_of_the_mean_size": 5.1, "mean_absolute_difference_in_changes_between_members_as_percent_of_their_mean_size": 17.9}, "r²SCAN-D4 against ωB97M-V": {"on_each_member's_sign": {"agree": 6, "disagree": 0}, "on_each_pair's_order": {"agree": 13, "disagree": 0, "too_close_to_tell": 2}, "mean_difference": -0.0667, "mean_absolute_difference_as_percent_of_the_mean_size": 7.0, "mean_absolute_difference_in_changes_between_members_as_percent_of_their_mean_size": 29.2}, "B2GP-PLYP-D3(BJ) against ωB97M-V": {"on_each_member's_sign": {"agree": 6, "disagree": 0}, "on_each_pair's_order": {"agree": 13, "disagree": 0, "too_close_to_tell": 2}, "mean_difference": -0.115, "mean_absolute_difference_as_percent_of_the_mean_size": 6.7, "mean_absolute_difference_in_changes_between_members_as_percent_of_their_mean_size": 19.4}, "CCSD(T) against ωB97M-V": {"on_each_member's_sign": {"agree": 6, "disagree": 0}, "on_each_pair's_order": {"agree": 14, "disagree": 0, "too_close_to_tell": 1}, "mean_difference": 0.0217, "mean_absolute_difference_as_percent_of_the_mean_size": 3.6, "mean_absolute_difference_in_changes_between_members_as_percent_of_their_mean_size": 17.8}}}, {"quantity": "the peak of the total cross section for ionisation by electrons, in Å²", "methods_and_checks": ["The binary-encounter-Bethe (BEB) model, on PySCF's Hartree–Fock orbitals with its threshold moved to DFT's ionisation energy, or on G₀W₀'s levels from ωB97X-D3(BJ). Both have core potentials beyond Ne. On 1 measured peak cross section of a transition metal's compound, BEB on Hartree–Fock's levels is off by 0.30 Å² (2.0%), but that is too few to judge."], "members": [{"member": "Ru(O)H (X = H)", "BEB on Hartree–Fock's levels": 7.05, "BEB on G₀W₀'s levels": 8.24}, {"member": "RuOF (X = F)", "note": "Hartree–Fock settled in another electronic state than DFT's, so the sum on its levels is rougher than usual. The methods disagree on the spin of RuOF: the quartet is lower in r²SCAN-D4, by up to 0.03 eV. The relaxed RuOF is taken as the doublet in every method. Its own record has more doubts.", "BEB on Hartree–Fock's levels": 6.94, "BEB on G₀W₀'s levels": 8.32}, {"member": "RuOCl (X = Cl)", "note": "The methods disagree on the spin of RuOCl: the doublet is lower in ωB97M-V, by up to 0.06 eV. The relaxed RuOCl is taken as the quartet in every method.", "BEB on Hartree–Fock's levels": 8.87, "BEB on G₀W₀'s levels": 10.6}, {"member": "RuOBr (X = Br)", "note": "The methods disagree on the spin of RuOBr: the doublet is lower in ωB97M-V, by up to 0.02 eV. The relaxed RuOBr is taken as the quartet in every method.", "BEB on Hartree–Fock's levels": 9.85, "BEB on G₀W₀'s levels": 11.4}, {"member": "RuOI (X = I)", "note": "The doublet of RuOI lies too close to its quartet to be sure of its spin.", "BEB on Hartree–Fock's levels": 11.0, "BEB on G₀W₀'s levels": 12.6}, {"member": "RuO(OH) (X = OH, hydroxo)", "note": "Hartree–Fock settled in another electronic state than DFT's, so the sum on its levels is rougher than usual. The methods disagree on the spin of RuO(OH): the quartet is lower in r²SCAN-D4, by up to 0.03 eV. The relaxed RuO(OH) is taken as the doublet in every method.", "BEB on Hartree–Fock's levels": 8.11, "BEB on G₀W₀'s levels": 9.63}], "agreement": {"BEB on G₀W₀'s levels against BEB on Hartree–Fock's levels": {"on_each_member's_sign": {"agree": 6, "disagree": 0}, "on_each_pair's_order": {"agree": 14, "disagree": 1}, "mean_difference": 1.5, "mean_absolute_difference_as_percent_of_the_mean_size": 17.3, "mean_absolute_difference_in_changes_between_members_as_percent_of_their_mean_size": 11.5}}}, {"quantity": "the mean static electronic polarisability, in Å³", "methods_and_checks": ["ωB97M-V without its VV10 term, in PySCF, with all electrons in x2c-TZVPPall and diffuse functions. The polarisability is the electronic part alone, from the dipole in small static fields. The check that follows covers only the members that are marked as within it. On 16 measured polarisabilities (of hydrides, halides, three metallocenes and OsO4), ωB97M-V is off by a mean of 0.31 Å³ (3.6%), which passes the limit of 6% that was set beforehand, as do its trends."], "members": [{"member": "Ru(O)H (X = H)", "ωB97M-V": 6.47}, {"member": "RuOF (X = F)", "note": "The methods disagree on the spin of RuOF: the quartet is lower in r²SCAN-D4, by up to 0.03 eV. The relaxed RuOF is taken as the doublet in every method. In the reference determinant of B2GP-PLYP-D3(BJ), RuOF is a mixture of spins (⟨S²⟩ is 0.97, against 0.75 for a pure doublet), which makes B2GP-PLYP-D3(BJ) less sure.", "ωB97M-V": 5.83}, {"member": "RuOCl (X = Cl)", "note": "The methods disagree on the spin of RuOCl: the doublet is lower in ωB97M-V, by up to 0.06 eV. The relaxed RuOCl is taken as the quartet in every method.", "ωB97M-V": 8.23}, {"member": "RuOBr (X = Br)", "note": "The methods disagree on the spin of RuOBr: the doublet is lower in ωB97M-V, by up to 0.02 eV. The relaxed RuOBr is taken as the quartet in every method.", "ωB97M-V": 9.53}, {"member": "RuOI (X = I)", "note": "The doublet of RuOI lies too close to its quartet to be sure of its spin.", "ωB97M-V": 11.8}, {"member": "RuO(OH) (X = OH, hydroxo)", "note": "The methods disagree on the spin of RuO(OH): the quartet is lower in r²SCAN-D4, by up to 0.03 eV. The relaxed RuO(OH) is taken as the doublet in every method.", "ωB97M-V": 6.7}]}]}